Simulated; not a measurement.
{"formula": "Sr2VWO6", "space_group": "C2/m", "property": "effective masses", "method": {"name": "r²SCAN+U without spin–orbit coupling or phonons, as the bare bands' conductivity masses, averaged over each edge's carriers at 300 K", "program": "The DFT code and BoltzTraP2 26.3.1", "known_error": "We have no test on magnets, whose masses depend strongly on the functional and the U."}, "notes": ["A carrier's mass is the harmonic mean over directions.", "The distance to the next band is the least at one k-point, among the states within 0.1 eV of the edge.", "Spin–orbit coupling on its heavy atoms can change the masses markedly.", "The moments are held in their order, which a real crystal may have lost at 300 K. Another order, even of nearly the same energy, can halve or double a heavy mass.", "Values are capped at 50 mₑ. A heavier mass is only rough, and the interpolation's noise can make it far too light.", "These masses can depend strongly on the U, and with the same U two codes differed by a quarter in one of our tests. Real carriers in such a crystal may hop as small polarons, which are left out.", "The remaining notes are on the crystal's structure and ground state.", "The crystal's structure is within 0.1 Å of space group I4/m.", "The gap in r²SCAN+U may be too narrow, but a U on Mo or W can also open a gap in a crystal that is really a metal.", "The magnetic orders were compared without spin–orbit coupling, which is strong on W, and can change which is lowest.", "r²SCAN+U can choose the wrong magnetic order, or give one to a crystal that really has none.", "With a U, an order of the d orbitals can distort a crystal far more than it really does."], "caution": "The crystal's structure or ground state is in some doubt; see the notes after the results.", "structure": {"cell": {"a": 7.858, "b": 7.977, "c": 5.552, "beta": 134.95}, "sites": [["Sr", "4g", 0, 0.2488, 0], ["V", "2c", 0, 0, 0.5], ["W", "2d", 0, 0.5, 0.5], ["O", "4h", 0, 0.2497, 0.5], ["O", "4i", 0.2186, 0, 0.998], ["O", "4i", 0.2885, 0, 0.5591]], "relaxed_in": "r²SCAN+U (U = 1 eV on V and 3 eV on W)", "starting_structure": "a calculated one from the Alexandria database"}, "values": {"electron_mass_mₑ": 1.1, "electron_masses_by_direction_mₑ": {"normal to the ab plane": 0.4, "along b": 3.1, "along a": "over 50"}, "electron_density_of_states_mass_mₑ": 3.7, "effective_density_of_conduction_states_at_300_K_per_cm3": 1.8e+20, "distance_to_the_next_conduction_band_of_its_spin_eV": 0.55, "hole_mass_mₑ": 1.6, "hole_masses_by_direction_mₑ": {"at 2° from the normal to the ab plane": 0.59, "along b": 11, "at 2° from a": 43}, "hole_density_of_states_mass_mₑ": 6.1, "effective_density_of_valence_states_at_300_K_per_cm3": 3.7e+20, "distance_to_the_next_valence_band_of_its_spin_eV": 0.12}, "ground_state": {"method": "r²SCAN+U", "program": "dft", "energy_above_hull_meV_per_atom": 0, "magnetic_order": "antiferromagnetic"}, "notes_on_the_results": {"notes": ["Electrons: 0.40 mₑ normal to the ab plane, 3.14 along b and 100 along a, with a harmonic mean of 1.07. Their density-of-states mass, with all bands and valleys, is 3.66 mₑ. At the edge's own wavevector, the next band of its spin lies 0.65 eV higher. Among the states within 0.1 eV of the edge, that vertical distance falls to about 0.55 eV.", "The magnetic cell is twice as large as the crystal's primitive cell. That folds the bands, so the next band can be the same one, brought from another wavevector.", "The remaining notes are on the crystal's structure and ground state.", "The crystal's relaxation began in space group P2_1/c with 20 atoms in the primitive cell, and ended within 0.03 Å of the higher symmetry of space group C2/m.", "The lowest calculated mixture of competing phases rests on the fitted energy of W, with which that metal's compounds are usually off by 0.1 eV for each of its atoms, and seldom by over 0.3. Alloys and other metal-rich compounds of W are left out in r²SCAN+U, and one of them might lower the mixture."]}, "run_times": {"this_property": ["r²SCAN+U single point with band energies, 5 runs (20 atoms, 150 k-points, spin-polarised): from 22 s (bands at 110 k-points) to 50 s (bands at 320 k-points) on 16 vCPUs (AMD EPYC), summing to 2.7 min.", "BoltzTraP2, band interpolation and Boltzmann transport (20 atoms, 10 bands, 643 irreducible k-points): 14 s on 4 vCPUs (AMD EPYC).", "Together these used 44 vCPU-minutes."]}}